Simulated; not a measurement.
{"formula": "Sr3Ag7Ga2", "space_group": "R-3m", "property": "electric field gradients and quadrupole couplings", "method": {"name": "r²SCAN", "program": "dft", "known_error": "In our tests on 74 crystals, 83 quadrupole couplings of various elements lay typically 10% from the measured ones, and within 25% four times in five, though small ones can be far off."}, "notes": ["The gradients are for atoms at rest. Vzz is the tensor's principal value of largest size. A coupling is the size of eQVzz/h, for the isotope's tabulated quadrupole moment Q (Stone, IAEA, INDC(NDS)-0833, 2021). A site's number counts its element's sites in the structure's order."], "caution": "Some of these results are doubtful; see the notes after them.", "structure": {"cell": {"a": 5.851, "c": 27.174}, "sites": [["Sr", "3a", 0, 0, 0], ["Sr", "6c", 0, 0, 0.143], ["Ag", "3b", 0, 0, 0.5], ["Ag", "18h", 0.1658, 0.8342, 0.4125], ["Ga", "6c", 0, 0, 0.3314]], "relaxed_in": "r²SCAN", "starting_structure": "a calculated one from the Alexandria database"}, "values": {"sites": {"Sr1": {"Vzz_1e21_V_per_m2": 3.8, "asymmetry": 0.0, "isotope": "87Sr", "quadrupole_coupling_size_MHz": 28.0, "highest_NQR_line_MHz": 4.67}, "Sr2": {"Vzz_1e21_V_per_m2": -0.41, "asymmetry": 0.0, "isotope": "87Sr", "quadrupole_coupling_size_MHz": 3.01, "highest_NQR_line_MHz": 0.502}, "Ag1": {"Vzz_1e21_V_per_m2": -9.39, "asymmetry": 0.0}, "Ag2": {"Vzz_1e21_V_per_m2": -5.3, "asymmetry": 0.82}, "Ga": {"Vzz_1e21_V_per_m2": -3.72, "asymmetry": 0.0, "Vzz_axis": "along c", "isotope": "69Ga", "quadrupole_coupling_size_MHz": 15.4, "highest_NQR_line_MHz": 7.69}}}, "ground_state": {"method": "r²SCAN", "program": "dft", "energy_above_hull_meV_per_atom": 93, "magnetic_order": "none"}, "notes_on_the_results": {"notes": ["By Löwdin's projections, Ga's p orbital along the axis of Vzz holds 0.92 electrons, and the two across it 0.78 each on average. These counts move charge from anions to cations, so they compare only between sites with like neighbours, and to about 0.03 electron. In our tests an imbalance of under 0.2 electron followed the gradient poorly.", "At Sr1, Sr2, Ag1 and Ag2, a coarser mesh of k-points may change the gradient by up to a quarter, or by 0.04 × 10²¹ V/m² where it is small.", "Where the asymmetry is near 1, Vzz's sign and axis say little."]}, "run_times": {"this_property": ["r²SCAN single point with electric field gradients (12 atoms, 864 k-points): 11 s on 16 vCPUs (AMD EPYC).", "r²SCAN single point with electric field gradients (12 atoms, 392 k-points): 33 s on 4 vCPUs (Intel Xeon).", "r²SCAN single point (12 atoms, 392 k-points): 51 s on 4 vCPUs (Intel Xeon).", "Together these used 8.5 vCPU-minutes."]}}